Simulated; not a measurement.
{"film": "amorphous In–Ti oxide (In:Ti = 5:1)", "defect": "a proton", "series": "Protons in whole cells of amorphous oxides, from film to film", "method": "Plane-wave PAW DFT in our DFT code, at the one k-point (¼, ¼, ¼) and at the film's own fixed lattice. r²SCAN found the structures, with the middle of a smooth cutoff at 330 eV in the searches and then at 540 eV. HSE06, DD-PBE0 and HISS are single points at those structures, at 510 eV. DD-PBE0 has 1/ε∞ = 0.24 of exact exchange, by the film's calculated ε∞, and HISS is a double range-separated hybrid. An even number of electrons was relaxed without spin, and then tested for a lower magnetic state in r²SCAN, but in the hybrids' single points only where Ti has about a fifth or more of r²SCAN's highest filled level. \"HSE06, relaxed\" has each structure converged again in HSE06. The search alone was at the k-point (½, ½, ½). A site is named by the metals about its O in the perfect film. The proton was relaxed from three starts on every O, and from more on the lower ones, with no anneal of the film. The hydride was relaxed in holes throughout the cell, and again about the lowest. No search was made for single electrons on one or two Ti ions, which r²SCAN may not hold. A minimum or a hop wasn't kept if its atoms that move over 0.5 Å are 20 or more, and form a chain across the cell, and so join their own images. A glass can relax for good when it's disturbed. So at low or limiting minima the defect was undone and the film relaxed, and any gain of over 0.05 eV was added back there, and at each minimum that is nearer to that film than to the first. That test can miss a gain, so a low site may still owe some of its depth to one. It can also find a gain that a form hadn't taken, which puts that form too high. At −1, H was also searched throughout the cell as a hydroxyl beside two electrons that metals trap, mostly by drawing two metals together as the O between them made way, or by making room for a lone pair on any Sn, Sb or Ge. That search was at (¼, ¼, ¼), and passed over any form whose undoing left the glass itself lower. Each such form has its own correction for images. It had no hops, so how fast it arises is unknown. The table's energies are r²SCAN single points at 540 eV on the search's structures. An O's lowest minimum may also be one that the search for hops came upon, and the low sites were searched hardest. The cell's lowest were relaxed again at 540 eV. A formation energy has the Fermi level at the same method's conduction edge, with the atoms at rest, counts O from ½O₂ and H from ½H₂, and has Kumagai and Oba's correction for a charge's images, as the mean over the cell's converged structures at that charge. The level is the Fermi level at which the lowest forms that were found at the two charges tie, wherever they lie in the cell. It's counted from that edge, so one in the gap is negative. Lengths, charges and harmonic wavenumbers are r²SCAN's. A metal counts as bonded to O and to H within 2.65 and 2.45 Å for In and 2.55 and 2.3 Å for Ti. A bond to O is broken or made if it passes that by 0.15 Å on both sides.", "film's_making": "The film is modelled by 6 cubic and periodic cells of 155 atoms, with no surface and no hydrogen of their own. They're fully oxidised (In at +3, Ti at +4), so no cation dopes them, and they have no carriers. A learned potential cooled each from a melt, at 30 K/ps from 1,900 to 700 K, at no pressure. Its cations began mixed at random, and cells so small can't show whether they would separate. 1 more of this film's cells was dropped for beginning to crystallise. r²SCAN relaxed the cells to zero pressure, though a cube keeps a shear stress, mostly of 1 to 2 GPa, and aged them: it put a vacancy (neutral, and +2) or a proton at each O, or a hydride beside each metal atom, relaxed, undid that and relaxed again, and kept forms that were over 0.04 eV lower with no O–O or metal–metal bond. A wider search can still find lower ones. A sputtered or ALD film isn't made so, and its structure may differ.", "known_errors": "The following tests are of the same methods in amorphous In–Ga–Zn oxides, and not in this film. In six cells of different compositions, r²SCAN's search for the proton went on with more starts at every O and about 70% more hops, which lowered the lowest site in one, by 0.06 eV. An anneal by a learned potential, of 32 ps at up to 900 K, then led to a deeper site in two, by 0.12 and 0.18 eV (9 and 15% of the long-range barrier), or in all six, by up to 0.5, if changes that span the cell count. None of those cells was of lowered density. Some of a site's depth in a hybrid may be a gain of the film's that r²SCAN lacks. The remaining tests were of defects at single sites in such films. Forms in five compositions were relaxed again in cells eight times as large, in r²SCAN at the lower cutoff and with no new search. Some bare vacancies then gave their electrons to the band, and fell by 0.4 to 1.5 eV (30% of r²SCAN's gap or more), so the small cell can hold forms that a film wouldn't. They were all three neutral ones whose filled level lay within 0.3 eV of the conduction edge, three of 13 from there to 0.7, and seven of nine at +1 within 0.6, but none of 13 deeper forms. With electrons kept at the defect, 39 levels moved by 0.05 eV (root mean square; 4% of that gap), and 81 formation energies by 0.06, but 20 others, in which more than five atoms move over 0.5 Å, by 0.18 (15%). At the same structures, 16 r²SCAN levels differed in VASP by 0.04 eV, and 40 formation energies by 0.07 (root mean squares; 3 and 5% of the gap). From each method's conduction edge, 29 levels lay on average 0.57 eV higher in r²SCAN than in the RPA with G₀W₀'s edge, and 0.40 higher in HSE06 (19 and 14% of G₀W₀'s gap). DD-PBE0's and HISS's differed from the RPA's by 2 and 5% of it (root mean squares), though their gaps are 17% wider. Those tests were made before the hydroxyl was searched at −1. With about twice the starts its energy stayed within 0.05 eV at 17 of 24 sites, fell at six, by up to 0.3 eV (about 25% of r²SCAN's gap), and rose at one, by 0.4. A site then also starts from the whole cell's other minima, which lowered about one in eight, by a median of 0.3 eV and up to 1.2. Others may be missed by as much. In cells eight times as large, 20 forms with two electrons trapped beside one H were relaxed again too. Five of the nine whose filled level lay over r²SCAN's conduction edge or within 0.3 eV of it gave them to the band, but none of 11 deeper ones. With their electrons kept, their levels moved by 0.05 eV (root mean square; 3% of r²SCAN's gap). With the hydroxyl, 13 r²SCAN levels differed in VASP by 0.02 eV (2% of the gap), and 11 lay on average 0.57 eV over the RPA's, HSE06's 0.36 over, DD-PBE0's 0.04 under and HISS's 0.06 over (19, 12, 1 and 2% of G₀W₀'s gap). The correction for images puts its whole charge at the H, which by a model of two point charges lowers its level by about 0.02 eV.", "lab_check": "Nothing that this method gives for defects in this film has been checked against measurements. Against six measured amorphous oxides with Sn or Mg, HSE06's gaps were on average 31% too narrow, and HISS's and DD-PBE0's 12 and 15% off (root mean squares). What follows is of the same method in oxides of In, Ga and Zn alone. We found no measured thermodynamic level or formation energy of this defect in an amorphous film, so those and their trends with composition are unchecked. r²SCAN and HSE06 make H a shallow donor in crystalline ZnO, In₂O₃ and β-Ga₂O₃, as H or muonium is observed to be, while DD-PBE0 and HISS put its (+1/−1) level 0.3 eV under β-Ga₂O₃'s conduction edge. In dense amorphous InGaZnO₄ each method makes the lowest H⁺ stabler than the lowest H⁻ up to the conduction edge, in all eight cells, and in HSE06 no neutral atom was stable at any of 58 sites, as measured carriers and muons imply. A hydroxyl beside two trapped electrons, which was searched after that check, is stabler than the cell's lowest H⁺ at the edge in one of them in DD-PBE0 and HISS, and in none in r²SCAN or HSE06. With no bar set, H⁻'s filled level there (at the 50 or so sites where it stood out from the valence band) was on average 27% shallower in HSE06 than a measured state that grows with H but may be OH's, and 3 to 6% deeper in HISS and DD-PBE0. Five of hydrogen's harmonic wavenumbers in crystalline ZnO and In₂O₃ were 5.3% from measured ones in r²SCAN (root mean square, with the stretches' anharmonicity taken out), which just misses our bar of 5%. HSE06's gap of amorphous InGaZnO₄ is 21% under measured ones, and DD-PBE0's and HISS's are 8 to 9% over.", "cell": {"name": "cell 5", "atoms": "In50 Ti10 O95", "side_Å": 12.61, "film's_density_g/cm³": 6.37, "defects_per_cm³": "5e+20"}, "table_in_r²SCAN": {"columns": "the O and its metals; and at its lowest minimum, H's distances to that O and to the next in Å, the furthest move of an atom of the film in Å, and the energy. Energies are in eV, over the table's lowest.", "rows": ["60 In4 0.970 2.24 1.3 0.47", "61 In2Ti2 0.968 2.49 0.6 0.46", "62 In2Ti 0.976 1.97 1.7 0.81", "63 In4 0.976 1.79 0.8 0.99", "64 In3 1.011 1.67 0.5 0.53", "65 In3 0.979 2.01 0.4 0.75", "66 InTi2 0.986 1.74 1.2 0.75", "67 In4 1.010 1.62 0.5 0.84", "68 In3 1.003 1.60 0.3 0.72", "69 In4 0.991 1.75 0.8 0.74", "70 In4 0.980 1.91 0.6 1.34", "71 In2Ti 0.965 2.22 0.3 0.89", "73 In4 0.985 1.80 0.4 1.81", "74 In3Ti 0.986 1.87 0.6 1.45", "75 In3 0.981 2.03 0.3 0.59", "76 In3 1.016 1.57 0.3 0.54", "77 In2Ti2 0.972 2.00 0.3 1.04", "78 In2Ti 0.990 1.88 0.3 1.17", "79 In2Ti 1.005 1.64 0.7 0.79", "80 In2Ti 0.975 2.14 1.0 0.88", "81 In4 0.998 1.77 0.7 1.56", "82 In4 0.976 2.20 1.3 0.97", "83 In4 0.982 1.90 0.7 0.83", "84 In2Ti 1.017 1.60 0.3 1.10", "85 In3Ti 0.970 2.28 1.3 0.91", "86 In4 0.985 1.89 0.7 1.41", "87 In2Ti2 1.005 1.65 0.3 0.95", "88 In3 0.992 1.71 0.3 0.42", "89 In4 0.987 1.78 0.5 0.81", "90 In4 0.989 1.92 0.3 0.82", "91 In2Ti 1.001 1.59 0.3 1.09", "92 In3Ti 0.995 1.71 0.6 1.42", "93 In4 0.976 1.98 0.4 0.90", "94 InTi2 0.979 1.96 0.8 0.75", "95 In2Ti 0.980 2.08 0.3 1.24", "96 In4 1.018 1.55 0.8 1.45", "97 In3 0.978 2.00 0.2 0.61", "98 In2Ti 0.975 2.14 0.2 0.57", "99 In4 0.975 1.95 0.5 1.37", "100 In3 1.050 1.43 0.2 0.75", "101 In2Ti 0.966 2.16 0.2 0.99", "102 InTi2 0.993 1.77 0.3 0.92", "103 In2Ti 1.028 1.47 1.0 0.50", "104 In4 1.017 1.63 1.0 1.46", "105 In3Ti 0.969 1.87 0.3 1.72", "106 In4 0.980 1.72 0.9 0.67", "107 In2Ti 0.994 1.96 0.6 1.39", "108 In4 1.007 1.61 1.3 0.97", "109 In2Ti 0.971 2.27 0.2 1.06", "110 InTi2 0.971 2.36 0.3 1.80", "111 InTi2 1.012 1.51 0.3 0.62", "112 In4 0.980 1.82 1.4 0.93", "113 In3 0.975 1.96 0.7 0.28", "114 In3Ti 0.995 1.63 0.5 0.95", "115 In3 0.976 1.83 0.2 0.67", "116 In2Ti 0.992 1.89 1.2 1.00", "117 In2Ti 0.994 1.69 0.5 0.80", "118 In2Ti 0.972 2.31 0.2 0.84", "119 In3Ti 1.037 1.49 0.6 1.13", "120 In3Ti 0.992 1.75 0.7 0.64", "121 In4 0.998 1.58 0.7 0.25", "122 In4 0.984 1.76 0.5 1.01", "123 In3 0.982 1.91 0.2 0.28", "125 In2Ti 0.972 2.02 1.4 1.23", "126 In3 0.964 2.53 0.2 0.94", "127 In2Ti 0.966 2.35 1.2 0.82", "128 In3Ti 0.987 1.98 0.5 1.27", "129 In4 1.016 1.55 0.3 0.80", "130 InTi 0.994 1.69 0.6 0.74", "131 In3Ti 0.972 2.26 1.0 1.35", "132 In4 0.984 1.77 0.3 1.09", "133 In4 0.995 1.76 0.4 1.26", "134 In3Ti 1.020 1.55 1.2 0.92", "135 In4 0.976 1.92 0.5 1.15", "136 In4 1.028 1.53 0.6 0.93", "137 In3 1.008 1.54 0.2 0.00", "138 In4 0.987 1.62 0.3 1.47", "139 In4 0.973 2.32 0.5 1.69", "140 In4 0.990 1.71 0.9 0.44", "141 In3 0.973 1.94 0.2 0.74", "142 In3 0.996 1.71 0.7 0.79", "143 In4 0.979 1.77 0.3 1.06", "144 In4 0.983 1.72 1.1 1.13", "145 In4 1.046 1.48 0.6 0.94", "146 In4 1.017 1.55 0.6 1.12", "147 In4 1.006 1.69 0.6 1.09", "148 In2Ti 1.016 1.48 0.2 0.70", "149 In2Ti 0.974 2.01 0.2 0.82", "150 In3Ti 1.038 1.42 0.4 1.05", "151 In2Ti 0.992 1.61 0.8 1.10", "152 In4 1.000 1.70 0.5 0.63", "153 In3 0.973 2.15 0.2 0.93", "154 In3Ti 1.013 1.60 0.5 1.29"], "mean_eV": 0.95, "standard_deviation_eV": 0.35, "mean_by_metals_eV": {"In3": "0.60 at 16 sites", "In2Ti2": "0.82 at 3 sites", "In2Ti": "0.94 at 21 sites", "InTi2": "0.97 at 5 sites", "In4": "1.04 at 35 sites", "In3Ti": "1.18 at 12 sites"}}, "O_on_which_no_minimum_was_kept": {"In4": 1, "In2Ti": 1}, "cell's_gap_eV": {"r²SCAN": 1.74, "HSE06": 2.69, "DD-PBE0": 3.3, "HISS": 3.6, "HSE06, relaxed": 2.76}, "lowest_at_charge_+1": [{"site": "O 137 (In3)", "its_metals_in_the_perfect_film_(and_how_many_O_each_has)": "In at 2.02 Å (5 O), In at 2.05 Å (6 O), In at 2.11 Å (5 O)", "hydrogen_is": "a hydroxyl", "hydrogen": [{"nearest_O_Å": 1.008, "next_O_Å": 1.54, "between_those_O_Å": 2.54, "nearest_O's_metals": "In at 2.11 Å (5 O), In at 2.17 Å (6 O), In at 2.28 Å (5 O)", "Bader_charge_e": 0.63}], "H's_wavenumbers_cm⁻¹": [2844, 1210, 1010], "film's_change": {"furthest_move": "O by 0.22 Å"}, "atoms_within_3.5_Å_xyz": "H 0.00 0.00 0.00; O 0.81 0.44 -0.40; O -1.17 -0.89 0.47; In 2.31 -0.56 0.71; O 0.95 -0.79 2.25; In -2.33 -0.08 -1.17; O -0.79 -1.25 -2.25; Ti -0.99 -1.13 2.24; In 0.42 2.51 -0.92; O -1.62 1.88 -1.10; In 1.23 -0.57 -2.40; O 0.94 -2.88 -0.21; O -1.26 0.80 2.92; In -1.05 -2.99 -0.85; O 0.90 1.45 -2.87; O -0.17 3.18 1.01; O 2.87 -1.18 -1.30", "formation_energy_eV": {"r²SCAN": -1.16, "HSE06": -1.03, "DD-PBE0": -0.74, "HISS": -0.71, "HSE06, relaxed": -1.0}}, {"site": "O 121 (In4)", "its_metals_in_the_perfect_film_(and_how_many_O_each_has)": "In at 2.07 Å (5 O), In at 2.16 Å (6 O), In at 2.31 Å (6 O), In at 2.35 Å (6 O)", "hydrogen_is": "a hydroxyl", "hydrogen": [{"nearest_O_Å": 0.997, "next_O_Å": 1.58, "between_those_O_Å": 2.57, "nearest_O's_metals": "In at 2.08 Å (5 O), In at 2.11 Å (6 O)", "Bader_charge_e": 0.61}], "H's_wavenumbers_cm⁻¹": [2985, 1197, 962], "film's_change": {"furthest_move": "O by 0.68 Å", "move_over_0.5_Å": "2 O", "bonds_broken": "2 In–O", "bonds_made": "1 Ti–O"}, "atoms_within_3.5_Å_xyz": "H 0.00 0.00 0.00; O 0.92 -0.36 0.12; O -1.45 0.50 -0.36; In -1.25 -0.82 -2.01; In 1.11 -1.28 1.98; In -0.54 2.56 -0.07; In 2.18 0.20 -1.48; O 0.85 2.21 -1.63; In -2.30 0.15 1.74; O 0.70 -0.51 -2.76; O -0.92 -1.34 2.50; O 1.10 2.48 1.32; O -0.54 -2.68 -1.37; O -1.57 2.23 1.81", "formation_energy_eV": {"r²SCAN": -0.91, "HSE06": -0.75, "DD-PBE0": -0.47, "HISS": -0.44, "HSE06, relaxed": -0.71}}], "lowest_H⁻_at_charge_−1,_from_143_starts": [{"hydrogen_is": "H on metal", "hydrogen": [{"nearest_O_Å": 2.634, "its_metals": "In at 1.82 Å (4 O), In at 1.93 Å (5 O)", "Bader_charge_e": -0.44}], "H's_wavenumbers_cm⁻¹": [1701, 670, 547], "film's_change": {"furthest_move": "O by 1.30 Å", "move_over_0.5_Å": "2 O and 1 Ti", "bonds_broken": "2 In–O"}, "atoms_within_3.5_Å_xyz": "H 0.00 0.00 0.00; In 0.17 -0.49 1.74; In -0.78 0.19 -1.75; O -1.29 -1.82 -1.41; O -1.27 1.03 2.15; O -0.84 2.26 -1.32; O 0.55 -2.54 1.17; O 1.22 0.27 -2.60; O 2.12 0.34 2.04; O 1.95 2.31 -0.56; O 1.55 -2.54 -1.33; In 0.37 3.43 0.05", "formation_energy_eV": {"r²SCAN": 0.91, "HSE06": 0.81, "DD-PBE0": 0.52, "HISS": 0.42, "HSE06, relaxed": 0.77}}, {"hydrogen_is": "H on metal", "hydrogen": [{"nearest_O_Å": 2.481, "its_metals": "In at 1.74 Å (5 O), In at 1.87 Å (6 O)", "Bader_charge_e": -0.43}], "H's_wavenumbers_cm⁻¹": [1962, 739, 566], "film's_change": {"furthest_move": "O by 0.98 Å", "move_over_0.5_Å": "1 O", "bonds_broken": "1 In–O", "bonds_made": "2 In–O"}, "atoms_within_3.5_Å_xyz": "H 0.00 0.00 0.00; In -0.30 -0.50 -1.64; In 0.87 1.07 1.27; O -1.18 1.85 1.16; O 2.48 -0.13 -0.39; O 0.11 -0.60 2.46; O -1.71 -1.89 -0.44; In -1.19 -1.95 1.57; O -1.46 1.59 -1.83; O 0.90 -2.33 -1.52; O 1.05 2.78 -0.12; O 1.05 0.66 -2.94; In -2.82 1.85 -0.26; In 2.53 -2.30 -0.11; In 0.52 2.67 -2.15", "formation_energy_eV": {"r²SCAN": 1.06, "HSE06": 1.08, "DD-PBE0": 0.78, "HISS": 0.8, "HSE06, relaxed": 1.0}}], "level_(+1/−1)_with_H⁻_alone_at_−1,_from_the_conduction_edge_eV": {"r²SCAN": 1.03, "HSE06": 0.92, "DD-PBE0": 0.63, "HISS": 0.57, "HSE06, relaxed": 0.88}, "methods_agree_on_its_sign": true, "lowest_hydroxyls_beside_two_trapped_electrons_at_charge_−1,_from_253_starts": [{"hydrogen_is": "a hydroxyl", "hydrogen": [{"nearest_O_Å": 0.97, "next_O_Å": 1.98, "between_those_O_Å": 2.62, "nearest_O's_metals": "In at 2.20 Å (6 O), In at 2.31 Å (6 O), In at 2.36 Å (5 O)", "Bader_charge_e": 0.58}], "trapped_electrons": {"of_the_highest_filled_level": "In with 4 O has 22% (and gains 0.67 e), In with 5 O has 16% (and gains 0.41 e)", "closest_of_those_metals": "In–In at 2.72 Å, against 3.05 in the perfect film"}, "H's_wavenumbers_cm⁻¹": [3646, 975, 738], "film's_change": {"furthest_move": "O by 3.80 Å", "move_over_0.5_Å": "5 O and 1 In", "bonds_broken": "3 In–O and 1 Ti–O", "bonds_made": "2 In–O and 3 Ti–O"}, "atoms_within_3.5_Å_xyz": "H 0.00 0.00 0.00; O 0.17 0.53 0.79; O -0.57 -1.89 0.15; O 1.35 0.63 -1.78; In -0.66 -1.14 2.15; In 2.23 1.15 0.35; O -2.52 0.37 -0.09; Ti -2.19 -1.49 -0.65; In -1.58 2.08 1.15; O -1.60 -0.85 -2.31; O 2.80 -0.90 -0.17; In 1.58 -2.61 0.35; In -1.90 1.28 -2.10; O 1.28 -1.89 2.33; Ti 2.00 -1.00 -2.52; O -1.55 2.89 -0.79; O 0.36 2.78 1.99", "formation_energy_eV": {"r²SCAN": 0.21, "HSE06": 0.12, "DD-PBE0": -0.18, "HISS": -0.09, "HSE06, relaxed": 0.11}, "notes": ["The film doesn't go back once this form is undone, but in r²SCAN stays 0.34 eV over where it began, which could hide a gain of its own."]}, {"hydrogen_is": "a hydroxyl", "hydrogen": [{"nearest_O_Å": 0.991, "next_O_Å": 1.69, "between_those_O_Å": 2.66, "nearest_O's_metals": "In at 2.15 Å (5 O), In at 2.15 Å (6 O)", "Bader_charge_e": 0.61}], "trapped_electrons": {"of_the_highest_filled_level": "In with 5 O has 17% (and gains 0.52 e), In with 5 O has 16% (and gains 0.48 e)", "closest_of_those_metals": "In–In at 2.74 Å, against 3.42 in the perfect film"}, "H's_wavenumbers_cm⁻¹": [3180, 1068, 938], "film's_change": {"furthest_move": "O by 1.04 Å", "move_over_0.5_Å": "2 O and 1 In", "bonds_broken": "2 In–O", "bonds_made": "3 In–O"}, "atoms_within_3.5_Å_xyz": "H 0.00 0.00 0.00; O 0.46 -0.79 -0.37; O -1.20 1.12 0.42; In -1.18 -1.42 -1.59; Ti -0.97 0.84 2.11; O 1.00 1.09 2.04; O -0.81 -1.05 2.16; In 0.75 -2.23 1.20; O -0.82 0.67 -2.51; O 0.97 2.43 -0.76; In 2.28 1.52 0.46; In -2.21 1.82 -1.30; In 1.18 1.38 -2.58; O 2.81 0.50 -1.55; O -3.01 -0.28 -1.18; O -1.77 -2.80 0.08", "formation_energy_eV": {"r²SCAN": 0.25, "HSE06": 0.08, "DD-PBE0": -0.2, "HISS": -0.08, "HSE06, relaxed": 0.06}, "notes": ["Here, in r²SCAN, the highest filled level lies over the conduction edge or within 0.3 eV of it, so in a larger cell the band may take its electrons."]}], "that_level_with_the_lower_of_H⁻_and_a_hydroxyl_beside_two_trapped_electrons_eV": {"r²SCAN": 0.68, "HSE06": 0.56, "DD-PBE0": 0.27, "HISS": 0.31, "HSE06, relaxed": 0.53}, "methods_agree_on_that_one's_sign": true, "notes": ["The defect was undone at 60 minima of charge +1, and the film gained under 0.05 eV at each."], "run_times": ["rough r²SCAN relaxations of a search, in our DFT code, 143 runs (155 to 156 atoms): 64 to 3,743 s each on 4 vCPUs (AMD EPYC, Intel Xeon).", "r²SCAN single points at the search's sites, with the search for lower states, in our DFT code, 4 runs (156 atoms): 113 to 211 s each on one H100.", "r²SCAN relaxation and single point, in our DFT code, 10 runs (155 to 156 atoms): 234 to 582 s each on 8 vCPUs (AMD EPYC, Intel Xeon).", "single points in HSE06, DD-PBE0, HISS, with the search for lower states, in our DFT code, 15 runs (156 atoms): 46 to 82 s each on one H100.", "HSE06 relaxation and single point, in our DFT code, 6 runs (156 atoms): 23 to 53 s each on one H100.", "single points in HSE06, DD-PBE0, HISS, with the search for lower states, in our DFT code, 3 runs (155 to 156 atoms): 913 to 1,399 s each on 16 vCPUs (AMD EPYC, Intel Xeon).", "HSE06 relaxation and single point, in our DFT code, 3 runs (155 to 156 atoms): 390 to 822 s each on 16 vCPUs (AMD EPYC, Intel Xeon).", "single points in r²SCAN, HSE06, DD-PBE0, HISS, with the search for lower states, in our DFT code (155 atoms): 158 s on one H100.", "single points in HSE06, with the search for lower states, in our DFT code (155 atoms): 47 s on one H100.", "the whole cell's rough r²SCAN force constants, by finite differences, in our DFT code, 13 runs (156 atoms): 121 to 226 s each on one H100.", "r²SCAN saddle search and single point, in our DFT code, 9 runs (156 atoms): 243 to 539 s each on 8 vCPUs (AMD EPYC, Intel Xeon).", "HSE06 saddle search and single point, in our DFT code, 3 runs (156 atoms): 649 to 1,374 s each on 16 vCPUs (AMD EPYC, Intel Xeon).", "HSE06 saddle search and single point, in our DFT code, 6 runs (156 atoms): 30 to 35 s each on one H100.", "the molecule H₂ in each method, in our DFT code (2 atoms): 312 s on 8 vCPUs (Intel Xeon).", "r²SCAN force constants by finite differences, in our DFT code, 8 runs (156 atoms): 166 to 820 s each on 8 vCPUs (AMD EPYC, Intel Xeon)."]}